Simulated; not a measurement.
{"formula": "NdVO4", "space_group": "I4_1/amd", "property": "relaxed structure and ground state", "method": {"name": "RPBE", "program": "our DFT code", "in_general": "The crystal is relaxed with density functional theory in our DFT code, a plane-wave PAW code, using RPBE, a GGA functional, with spin. DFT starts from a learned potential's guess (PET-MAD or PET-OMat) where that lies near the starting structure, and from the starting structure too where the guess goes far. A few collinear magnetic orders are tried wherever a moment survives, and the relaxation keeps the starting symmetry unless such an order lowers it. All this is at 0 K, for perfectly ordered crystals, without zero-point energy, spin–orbit coupling, a Hubbard U or long-range dispersion forces.", "caveats": ["Holding 4f in the core can leave false steps in formation energy against La and Lu, which keep it in the valence. We haven't measured them in RPBE. A frozen 4f shell overstates the lanthanides' contraction. In our r²SCAN tests against measured cells, insulators' volumes were typically 2% too large with Pr or Nd and 1 to 2% too small with Dy to Tm, against 0.5% too large with Y, La or Lu.", "Our PAW files hold the 4f electrons of Nd in the core, as those of a trivalent ion, so its 4f moments and levels are left out unless a method treats that shell by name."]}, "notes": ["Nd is calculated as trivalent, with its 4f electrons held in the core, so their moment and levels are left out. Its PAW file is pslibrary's, regenerated by Quantum ESPRESSO 7.5's atomic code with an added f projector that was set by agreement with VASP.", "Holding 4f in the core can leave false steps in formation energy against La and Lu, which keep it in the valence. We haven't measured them in RPBE. A frozen 4f shell overstates the lanthanides' contraction. In our r²SCAN tests against measured cells, insulators' volumes were typically 2% too large with Pr or Nd and 1 to 2% too small with Dy to Tm, against 0.5% too large with Y, La or Lu."], "values": {"volume_Å3_per_atom": 15.29, "density_g_per_cm3": 4.69, "formation_energy_eV_per_atom": -2.876, "band_gap_eV": 2.96, "least_direct_gap_eV": 2.96, "magnetic_order_without_4f_moments": "none"}, "structure": {"origin_choice": 2, "cell": {"a": 7.512, "c": 6.506}, "sites": [["Nd", "4a", 0, 0.75, 0.125], ["V", "4b", 0, 0.25, 0.375], ["O", "16h", 0, 0.072, 0.2061]], "relaxed_in": "RPBE", "starting_structure": "a measured one from the Crystallography Open Database", "before_relaxation": {"space_group": "I4_1/amd", "origin_choice": 2, "cell": {"a": 7.33, "c": 6.43}, "sites": [["Nd", "4a", 0, 0.75, 0.125], ["V", "4b", 0, 0.25, 0.375], ["O", "16h", 0, 0.06, 0.225]]}}, "measured": ["Measured at an unlisted temperature: a = 7.330 Å and c = 6.430 Å (Milligan and Vernon, Journal of Physical Chemistry 56, 145, 1952; COD 1527827). The relaxed volume is 6.3% larger. In the measured cell, the relaxed fractional coordinates put every atom within 0.15 Å of its measured place."], "notes_on_the_results": {"notes": ["Relaxed NdVO₄: space group I4_1/amd, 12 atoms in the primitive cell, 15.29 Å³ per atom, 4.69 g/cm³", "Neighbours: Nd has 8 O (4 at 2.48 and 4 at 2.54 Å) [distorted NdO₈ triangular dodecahedron]. V has 4 O at 1.73 Å [VO₄ tetrahedron, angles 101 to 114°]. O has 1 V at 1.73 Å and 2 Nd at 2.48 and 2.54 Å. The shortest Nd–V distance is 3.25 Å.", "DFT ends in this structure both from the starting structure and from a learned potential's guess.", "Formation energy: −2.876 eV per atom, from double hcp Nd (space group P6_3/mmc), bcc V (space group Im-3m) and O₂ molecules.", "Magnetism: no moments survive from a start with parallel spins. Nd's 4f moment is left out, since its 4f electrons are held in the core.", "Band gap (RPBE): 2.96 eV, direct, at Γ."]}, "run_times": {"this_calculation": ["The learned potential PET-OMat, first guess at the structure, which DFT may not use (12 atoms): 9 s on 4 vCPUs (AMD EPYC).", "Our DFT code, RPBE single point, 3 runs (12 atoms): from 5 s (45 k-points, spin-polarised) to 6 s (4×4×4 k-mesh, spin-polarised) on 4 vCPUs (AMD EPYC), summing to 16 s.", "Our DFT code, RPBE relaxation, 2 runs (12 atoms): 10 s (32 k-points, 6 steps) and 12 s (45 k-points, 7 steps) on 4 vCPUs (AMD EPYC).", "Our DFT code, RPBE single point with band energies, 2 runs (12 atoms, 45 k-points): 3 s (bands at 9 k-points) and 7 s (bands at 60 k-points) on 4 vCPUs (AMD EPYC).", "Together these used 3.8 vCPU-minutes."]}}